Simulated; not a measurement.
{"material": "amorphous Si₃₉Te₆₁", "family": "selector and phase-change alloys", "design": {"base": "Te", "second": "Si", "second_percent": 39, "third": null, "third_percent": 0, "fourth": null, "fourth_percent": 0}, "nominal_atomic_percent": {"Si": 39.0, "Te": 61.0}, "method": "One cell of this glass, which learned potentials quenched from the melt and DFT then relaxed. One cell's values scatter about the glass's. The melts were cooled under a load, which was chosen to bring six trial glasses near their measured densities. So fast a quench leaves more disorder than a real glass has, and the composition may really crystallise or unmix. VASP then calculated the cells in r²SCAN+rVV10 at one k-point, without spin. A cell counts as relaxed if no force is over 0.15 eV/Å. A learned potential proposes how the ions follow a strain or a field, and directions in which it slides are pinned. That can leave one cell's modulus a fifth too high. The moduli are Voigt's averages, an upper bound. Neighbours are counted within 0.4 Å of the sum of their covalent radii but not across four-membered rings, and their means are over the atoms. The mean bond length averages each kind of bond's median. The formation energy is from the elements' crystals and molecules, whose runs had their own cutoff and k-meshes, with no correction. The electrons' responses are plain r²SCAN's. The spectrum is of independent electrons on a finer mesh, with the empty bands raised by HSE06's shift. Tauc's line is fitted where α is 100,000 to 400,000 per cm. The index is at 1550 nm, from that spectrum alone. The index leaves out the defects' absorption, below the Tauc gap or under 0.25 eV in r²SCAN. A nearly gapless cell's index can be a fifth from the others'.", "check_against_measurements": {"summary": "Against measurements on chalcogenide films and glasses, this method's mean error, and its root-mean-square error in a change, were: density 3% low and 4% (32 cases, and 1 with no value); Young's modulus 14% low and 20% (32 cases); index 7% high and 11% (18 cases); dielectric constant κ 4% high and 24% (8 cases, and 2 with no value); Tauc gap 22% low and 29% (27 cases). Over amorphous materials of all sorts, they were 1% high and 2% for 50 bond lengths, and 1% high and 13% for 53 coordination numbers. Between like materials the Tauc gap did no better than predicting no change. There were too few cases to judge dielectric constant κ. No formation energy or thermal conductivity was compared.", "properties": {"density": {"bar": "met", "least_change_taken_as_resolved": "10%"}, "Young's modulus": {"bar": "missed, with an error in a change of 20%, against a bar of 13% and 44% for predicting no change", "least_change_taken_as_resolved": "22%"}, "refractive index": {"bar": "missed, with an error in a change of 11%, against a bar of 3.5% and 22% for predicting no change", "least_change_taken_as_resolved": "13%"}, "mean bond length": {"bar": "missed, with an error in a change of 2.7% among films, against a bar of 2% and 22% for predicting no change", "least_change_taken_as_resolved": "4%"}, "mean coordination number": {"bar": "missed, with an error in a change of 13% (15% among films), against a bar of 10% and 69% for predicting no change", "least_change_taken_as_resolved": "17%"}}, "failed": {"Tauc gap, between like materials": "an error in a change of 29%, against a bar of 9% and 24% for predicting no change"}}, "atoms_in_the_cell": {"Si": 39, "Te": 61}, "density_g_per_cm3": 4.33, "youngs_modulus_gpa": 22.473, "mean_coordination": 2.82, "mean_bond_length_angstrom": 2.529, "formation_energy_ev_per_atom": 0.027, "static_dielectric_constant": 13.343, "refractive_index": 3.147, "tauc_gap_ev": 0.979, "bulk_modulus_gpa": 15.704, "shear_modulus_gpa": 8.907, "electronic_dielectric_constant": 9.31, "hse06_gap_between_levels_at_gamma_ev": 0.931, "failures": [], "structure_from_the_learned_potential": {"cubic_cell_side_angstrom": 15.096, "positions_angstrom": {"Si": [[1.458, 2.474, 10.799], [1.37, 6.636, 14.234], [12.29, 11.281, 1.151], [6.431, 13.026, 5.441], [6.167, 7.68, 6.186], [6.769, 1.462, 4.49], [7.194, 5.079, 3.367], [11.361, 9.691, 8.855], [12.72, 11.629, 8.644], [10.778, 13.304, 13.486], [8.955, 13.97, 12.064], [15.068, 11.742, 6.22], [6.298, 9.184, 4.366], [5.321, 8.272, 2.447], [1.356, 4.309, 7.765], [5.696, 13.178, 13.875], [9.469, 10.568, 5.582], [1.874, 12.38, 12.652], [3.318, 9.128, 14.62], [11.345, 6.773, 11.09], [8.2, 0.871, 12.99], [0.608, 4.361, 14.323], [4.761, 8.648, 7.851], [7.719, 7.649, 9.725], [12.362, 13.555, 10.039], [12.848, 9.5, 4.234], [4.806, 10.136, 1.077], [8.433, 4.429, 11.459], [9.421, 8.144, 11.285], [11.493, 11.319, 4.749], [10.268, 8.847, 6.924], [10.239, 3.057, 5.163], [14.091, 2.869, 5.355], [0.229, 4.561, 4.35], [13.395, 1.261, 3.775], [12.84, 13.573, 12.347], [5.103, 11.164, 4.798], [0.334, 0.413, 10.834], [0.164, 3.711, 1.445]], "Te": [[13.8, 0.218, 8.912], [2.388, 2.994, 13.137], [6.367, 9.713, 9.49], [1.554, 13.598, 5.727], [3.486, 1.802, 9.487], [6.524, 0.296, 14.8], [2.953, 7.464, 9.002], [14.482, 12.49, 0.746], [3.18, 13.488, 14.52], [12.13, 3.686, 6.754], [15.073, 4.345, 9.902], [4.441, 1.357, 5.428], [6.934, 6.646, 1.394], [5.198, 14.455, 7.159], [13.593, 1.822, 1.322], [8.478, 6.939, 7.3], [3.718, 4.533, 8.607], [9.123, 5.154, 13.801], [2.052, 3.347, 3.062], [12.198, 7.647, 5.791], [6.526, 2.862, 2.407], [9.676, 5.211, 3.854], [8.322, 7.918, 13.521], [14.238, 0.477, 13.05], [12.61, 6.646, 13.413], [15.076, 14.411, 3.476], [3.665, 11.701, 2.743], [8.317, 12.308, 6.978], [15.055, 7.912, 12.561], [3.838, 6.789, 13.725], [10.911, 0.843, 4.083], [0.007, 10.758, 8.548], [13.002, 7.884, 9.575], [10.245, 2.058, 13.822], [0.936, 2.024, 6.756], [2.127, 13.698, 10.526], [8.162, 2.343, 6.435], [7.227, 2.24, 11.129], [0.182, 10.09, 4.341], [10.664, 14.863, 0.37], [6.434, 5.692, 10.567], [10.901, 12.676, 2.723], [12.704, 12.905, 6.335], [3.562, 10.596, 6.728], [3.137, 7.182, 3.042], [14.045, 5.699, 2.494], [13.422, 3.911, 13.237], [12.344, 8.872, 1.852], [10.877, 10.882, 14.206], [6.781, 11.12, 14.981], [9.915, 10.548, 10.719], [14.432, 11.628, 13.01], [8.612, 9.527, 3.469], [1.329, 8.399, 1.065], [10.017, 14.558, 9.839], [2.856, 10.058, 12.278], [7.288, 14.31, 3.45], [5.35, 5.505, 5.144], [0.883, 6.196, 6.153], [10.611, 4.566, 10.112], [6.647, 12.967, 11.505]]}}, "structure_relaxed_by_dft": {"cubic_cell_side_angstrom": 15.045, "positions_angstrom": {"Si": [[1.464, 2.4, 10.701], [1.478, 6.604, 14.091], [12.272, 11.432, 1.219], [6.445, 12.934, 5.401], [6.205, 7.575, 6.214], [6.748, 1.46, 4.435], [7.192, 5.114, 3.298], [11.287, 9.648, 8.81], [12.669, 11.568, 8.595], [10.78, 13.181, 13.437], [8.962, 13.964, 12.11], [0.178, 11.766, 6.33], [6.304, 9.118, 4.433], [5.38, 8.264, 2.461], [1.378, 4.169, 7.637], [5.649, 13.173, 13.918], [9.487, 10.532, 5.624], [1.804, 12.234, 12.543], [3.46, 9.106, 14.556], [11.175, 6.788, 11.103], [8.19, 0.945, 13.06], [0.63, 4.368, 14.158], [4.754, 8.497, 7.842], [7.724, 7.629, 9.747], [12.303, 13.473, 10.018], [12.894, 9.483, 4.295], [4.828, 10.17, 1.168], [8.347, 4.372, 11.351], [9.274, 8.188, 11.401], [11.523, 11.278, 4.796], [10.245, 8.762, 6.892], [10.186, 3.083, 5.072], [13.955, 2.791, 5.152], [0.186, 4.522, 4.278], [13.206, 1.262, 3.462], [12.838, 13.421, 12.302], [5.055, 11.066, 4.876], [0.365, 0.326, 10.784], [0.058, 3.799, 1.312]], "Te": [[13.769, 0.157, 8.87], [2.397, 2.931, 13.052], [6.368, 9.673, 9.365], [1.894, 13.436, 6.051], [3.388, 1.633, 9.284], [6.278, 0.45, 14.667], [2.956, 7.325, 9.021], [14.343, 12.905, 0.943], [3.098, 13.201, 14.525], [12.091, 3.579, 6.675], [15.032, 4.253, 9.768], [4.454, 1.262, 5.424], [7.055, 6.731, 1.354], [5.455, 14.442, 7.186], [13.169, 2.212, 1.123], [8.504, 6.84, 7.337], [3.742, 4.371, 8.488], [8.897, 5.051, 13.679], [1.87, 3.148, 2.923], [12.184, 7.567, 5.773], [6.541, 2.882, 2.347], [9.66, 5.253, 3.812], [7.873, 8.413, 13.346], [14.187, 0.415, 12.978], [12.596, 6.601, 13.354], [14.612, 14.172, 3.468], [3.521, 11.561, 2.88], [8.377, 12.361, 6.939], [0.049, 7.866, 12.435], [3.973, 6.721, 13.673], [10.734, 0.904, 3.928], [15.026, 10.672, 8.64], [12.891, 7.831, 9.578], [9.937, 2.386, 14.162], [0.872, 1.922, 6.529], [2.213, 13.629, 10.477], [8.129, 2.389, 6.374], [7.222, 2.15, 11.04], [0.26, 10.094, 4.421], [10.539, 14.656, 0.331], [6.366, 5.66, 10.453], [10.759, 12.636, 2.83], [12.788, 12.863, 6.339], [3.567, 10.506, 6.846], [3.246, 7.033, 3.007], [14.179, 5.907, 2.44], [13.422, 3.944, 12.983], [12.435, 8.993, 1.869], [10.892, 10.786, 14.232], [6.825, 11.471, 0.393], [9.88, 10.536, 10.666], [14.391, 11.476, 12.914], [8.57, 9.633, 3.481], [1.466, 8.328, 1.032], [10.018, 14.627, 9.885], [2.912, 9.941, 12.195], [7.183, 14.235, 3.372], [5.345, 5.456, 5.074], [0.94, 6.106, 6.089], [10.56, 4.564, 10.072], [6.686, 12.823, 11.604]]}}, "run_times": ["melt and quench on a learned NEP in LAMMPS, and an anneal on PET-MAD-S 1.6, 6 runs (100 atoms): 604 to 713 s each on 4 vCPUs (AMD EPYC).", "r²SCAN+rVV10 relaxation in VASP, 6 runs (100 atoms): 422 to 816 s each on 16 vCPUs (AMD EPYC, Intel Xeon).", "r²SCAN response to a field in VASP, 4 runs (100 atoms): 1,151 to 1,958 s each on 16 vCPUs (AMD EPYC, Intel Xeon).", "r²SCAN+rVV10 force constants in VASP, 4 runs (100 atoms): 496 to 1,152 s each on 16 vCPUs (AMD EPYC, Intel Xeon).", "r²SCAN+rVV10 elastic constants in VASP, 6 runs (100 atoms): 764 to 1,088 s each on 16 vCPUs (AMD EPYC, Intel Xeon).", "HSE06 levels in VASP, 4 runs (100 atoms): 130 to 234 s each on 16 vCPUs (AMD EPYC, Intel Xeon).", "r²SCAN optical spectrum in VASP, 4 runs (100 atoms): 434 to 732 s each on 16 vCPUs (AMD EPYC, Intel Xeon)."]}